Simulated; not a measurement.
{"formula": "Ca3Fe2Si4O14", "space_group": "C2/c", "property": "effective masses", "method": {"name": "r²SCAN+U without spin–orbit coupling or phonons, as the bare bands' conductivity masses, averaged over each edge's carriers at 300 K", "program": "The DFT code and BoltzTraP2 26.3.1"}, "notes": ["A carrier's mass is the harmonic mean over directions.", "The distance to the next band is the least at one k-point, among the states within 0.1 eV of the edge.", "A density-of-states mass is that of one band with both spins which would hold as many carriers.", "The moments are held in their order, which a real crystal may have lost at 300 K. Another order, even of nearly the same energy, can halve or double a heavy mass.", "Values are capped at 50 mₑ. A heavier mass is only rough, and the interpolation's noise can make it far too light.", "These masses can depend strongly on the U, and with the same U two codes differed by a quarter in one of our tests. Real carriers in such a crystal may hop as small polarons, which are left out.", "Coordinates of k are in the reciprocal axes of the conventional cell.", "The remaining notes are on the crystal's structure and ground state.", "In our tests on oxides, the gap in r²SCAN with a U missed measured ones by 0.5 eV on average, and was about as often too wide as too narrow.", "r²SCAN+U can choose the wrong magnetic order, or give one to a crystal that really has none."], "caution": "Some of these results are doubtful; see the notes after them.", "values": {"electron_mass_mₑ": "over 50", "electron_masses_by_direction_mₑ": {"along b": "over 50", "along c": "over 50", "normal to the bc plane": "over 50"}, "electron_density_of_states_mass_mₑ": 22, "effective_density_of_conduction_states_at_300_K_per_cm3": 2.6e+21, "conduction_bottom_at": "zone-boundary point k = (0.5, 0.5, 0)", "distance_to_the_next_conduction_band_of_its_spin_eV": 0.0, "distance_to_the_conduction_bottom_of_the_other_spin_eV": 0.07, "hole_mass_mₑ": 3.5, "hole_masses_by_direction_mₑ": {"along c": 1.3, "along b": 19, "normal to the bc plane": 22}, "hole_density_of_states_mass_mₑ": 3.1, "effective_density_of_valence_states_at_300_K_per_cm3": 1.4e+20, "valence_top_at": "Γ", "distance_to_the_next_valence_band_of_its_spin_eV": 0.31, "distance_to_the_valence_top_of_the_other_spin_eV": 0.24}, "structure": {"cell": {"a": 16.957, "b": 7.666, "c": 10.036, "beta": 123.7}, "sites": [["Ca", "4e", 0, 0.3437, 0.25], ["Ca", "8f", 0.1995, 0.0337, 0.4615], ["Fe", "4a", 0, 0, 0], ["Fe", "4e", 0, 0.7933, 0.25], ["Si", "8f", 0.1266, 0.3414, 0.6466], ["Si", "8f", 0.1758, 0.2906, 0.153], ["O", "8f", 0.0528, 0.4071, 0.6876], ["O", "8f", 0.0705, 0.0337, 0.723], ["O", "8f", 0.0862, 0.2051, 0.4993], ["O", "8f", 0.0989, 0.1693, 0.0062], ["O", "8f", 0.1667, 0.4938, 0.0905], ["O", "8f", 0.1814, 0.2885, 0.317], ["O", "8f", 0.2228, 0.2763, 0.819]], "relaxed_in": "r²SCAN+U (U = 2.5 eV on Fe)", "starting_structure": "a calculated one from the Materials Project"}, "ground_state": {"method": "r²SCAN+U", "program": "dft", "energy_above_hull_meV_per_atom": 46, "magnetic_order": "ferrimagnetic"}, "notes_on_the_results": {"notes": ["The conduction band comes within 0.02 eV of its bottom at Γ too.", "Electrons, whose edge lies at the zone-boundary point k = (0.5, 0.5, 0): 280 mₑ along b, 440 along c and 6000 normal to the bc plane, with a harmonic mean of 500. Their band comes within 0.02 eV of that edge at Γ, where the gap counts as direct. Their density-of-states mass, that of one band with both spins which would hold as many carriers as all their valleys do, is 22.2 mₑ. At the edge's own wavevector, the next band of its spin lies 0.01 eV higher. Among the states within 0.1 eV of the edge, that vertical distance falls to zero. The other spin's edge lies about 0.07 eV higher.", "The remaining notes are on the crystal's structure and ground state.", "Its opposed Fe moments are equal, as in an antiferromagnet, and it counts as ferrimagnetic only because no symmetry relates their sites."], "on_the_method": {"known_error": "We have no test on magnets or on bands as narrow as its electrons' and holes', whose masses depend strongly on the functional and the U, and whose real carriers often hop as small polarons."}}, "run_times": {"this_property": ["r²SCAN+U single point with band energies, 5 runs (46 atoms, 128 k-points, spin-polarised): from 63 s (bands at 32 k-points) to 5.0 min (bands at 320 k-points) on 16 vCPUs, summing to 14 min.", "BoltzTraP2, band interpolation and Boltzmann transport (46 atoms, 16 bands, 476 irreducible k-points): 8 s on 4 vCPUs (AMD EPYC).", "Together these used 3.7 vCPU-hours."]}}